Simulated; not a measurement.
{"formula": "BaTiO3", "space_group": "Amm2", "property": "phonon spectrum", "method": {"name": "harmonic phonons by finite displacements in r²SCAN", "program": "Our DFT code for the forces and phonopy 4.13 for the interpolation, with our own scripts for the force constants and sums", "known_error": "In our tests of r²SCAN, 11 of 136 crystals with a measured structure had an imaginary mode, and in 7 crystals whose lowest mode was at 20i to 73i cm⁻¹, VASP's lay within 9 cm⁻¹ of it."}, "notes": ["The force constants are from frozen waves at 12 distinct wavevectors, on a superlattice that is at least 13 Å across.", "The LO–TO splitting is from Born charges and ε∞ found by perturbation theory in our DFT code with r²SCAN.", "The optical frequencies at Γ are without the shift of the longitudinal modes.", "The zone's boundary is listed only where a wave doubles the cell.", "The dispersion's lines are in the reciprocal axes of the conventional cell, and run from Γ up to the wave that doubles the primitive cell. A point with * is interpolated, which is least sure for the lowest branches, and can make a real mode imaginary. At ζ = 0 the longitudinal modes have their shift for that direction.", "A negative frequency is an imaginary one.", "Wavevectors q are in the reciprocal axes of the conventional cell.", "The remaining notes are on the crystal's structure and ground state.", "The gap in r²SCAN is typically 20 to 30% too narrow, by our tests."], "caution": "Some of these results are doubtful; see the notes after them.", "values": {"has_imaginary_modes": true, "most_imaginary_frequency_cm-1": -74, "most_imaginary_at": "Γ", "highest_frequency_cm-1": 782, "optical_frequencies_at_gamma_cm-1": [-74, 168, 171, 175, 281, 291, 304, 308, 328, 472, 484, 545], "highest_longitudinal_frequency_at_gamma_cm-1": 720, "frequencies_at_zone_boundary_cm-1": {"q = (0, 1/2, 1/2)": [21, 106, 111, 146, 184, 208, 240, 303, 318, 338, 344, 442, 468, 518, 737], "q = (0, 0, 1)": [51, 93, 108, 108, 205, 228, 269, 331, 351, 352, 378, 423, 469, 604, 764], "q = (1/2, 1/2, 1/2)": [105, 105, 106, 198, 234, 244, 282, 328, 351, 370, 447, 457, 472, 532, 749], "q = (1/2, 0, 0)": [107, 107, 148, 191, 192, 274, 297, 315, 332, 341, 350, 450, 509, 532, 669], "q = (1/2, 0, 1)": [128, 130, 136, 178, 179, 183, 245, 285, 399, 420, 427, 436, 490, 591, 781]}, "dispersion_cm-1": {"(ζ, 0, 0)": {"ζ = 0": [0, 0, 0, 168, 171, 171, 281, 291, 304, 308, 328, 456, 484, 545, 675], "ζ = 1/8*": [43, 46, 71, 173, 174, 188, 284, 295, 311, 312, 330, 464, 480, 541, 684], "ζ = 1/4*": [78, 80, 117, 181, 182, 225, 291, 303, 322, 327, 332, 470, 485, 531, 693], "ζ = 3/8*": [100, 100, 141, 188, 189, 260, 296, 311, 332, 336, 343, 457, 506, 525, 683], "ζ = 1/2": [107, 107, 148, 191, 192, 274, 297, 315, 332, 341, 350, 450, 509, 532, 669]}, "(0, ζ, 0)": {"ζ = 0": [-74, 0, 0, 0, 171, 175, 184, 288, 304, 308, 328, 450, 472, 545, 720], "ζ = 1/4*": [-51, 47, 70, 88, 170, 180, 195, 294, 312, 314, 334, 457, 465, 559, 726], "ζ = 1/2": [18, 80, 109, 124, 183, 216, 221, 280, 330, 350, 361, 443, 455, 588, 742], "ζ = 3/4*": [46, 99, 107, 109, 213, 218, 268, 287, 345, 358, 406, 409, 458, 603, 758], "ζ = 1": [51, 93, 108, 108, 205, 228, 269, 331, 351, 352, 378, 423, 469, 604, 764]}, "(0, 0, ζ)": {"ζ = 0": [-74, 0, 0, 0, 168, 175, 190, 281, 291, 304, 309, 472, 476, 484, 712], "ζ = 1/4*": [-51, 28, 68, 90, 166, 181, 192, 285, 310, 312, 325, 465, 484, 500, 720], "ζ = 1/2": [-12, 64, 109, 124, 184, 221, 225, 265, 329, 338, 361, 444, 491, 543, 739], "ζ = 3/4*": [41, 86, 110, 115, 208, 234, 260, 288, 345, 349, 399, 409, 482, 587, 757], "ζ = 1": [51, 93, 108, 108, 205, 228, 269, 331, 351, 352, 378, 423, 469, 604, 764]}}, "density_of_states": {"bin_width_cm-1": 40, "percent_of_modes": [0, 2, 16, 3, 7, 10, 8, 8, 9, 7, 4, 8, 4, 4, 2, 0, 0, 1, 4, 1], "percent_imaginary": 0.1}, "mean_frequency_cm-1": null, "zero_point_energy_meV_per_atom": null, "vibrational_entropy_J_per_K_mol_atoms": null, "isochoric_heat_capacity_J_per_K_mol_atoms": null}, "structure": {"cell": {"a": 3.963, "b": 5.716, "c": 5.749}, "sites": [["Ba", "2a", 0, 0, 0], ["Ti", "2b", 0.5, 0, 0.4844], ["O", "2a", 0, 0, 0.5181], ["O", "4e", 0.5, 0.243, 0.2713]], "relaxed_in": "r²SCAN", "starting_structure": "a measured one from the Crystallography Open Database"}, "measured": ["The measured highest zone-centre phonon that isn't an LO mode is 532 cm⁻¹ (quoted by Mahmoud et al., Physical Review B, 2014).", "A measured frequency includes anharmonicity, which a harmonic one leaves out, and a mode that the measurement doesn't see can lie higher."], "ground_state": {"method": "r²SCAN", "program": "our DFT code", "energy_above_hull_meV_per_atom": 0, "magnetic_order": "none"}, "notes_on_the_results": {"notes": ["There are imaginary modes at 2 of the 12 wavevectors that were calculated. The lowest calculated mode is 74i cm⁻¹ at Γ. It has 53% of its kinetic energy on O and 47% on Ti, and moves the atoms mostly along a. O moves furthest. So the crystal would distort at 0 K, unless zero-point motion prevents it. Heat can make such a structure stable, which harmonic phonons can't show.", "The sums over the modes don't count as values, since they need every mode to be real. With every imaginary mode, which is 0.1% of all, taken as a real one of the same size, the sums over the zone give a mean frequency of 318 cm⁻¹, a zero-point energy of 59.2 meV per atom, and at 298 K an entropy of 21.5 and a heat capacity of 20.1 J/(K·mol of atoms). The lowest gap in the spectrum runs from 604 to 669 cm⁻¹."]}, "run_times": {"this_property": ["Our DFT code, r²SCAN single point, 44 runs: from 8 s (5 atoms, 256 k-points) to 18 s (10 atoms, 128 k-points) on 4 vCPUs (AMD EPYC), summing to 10 min.", "Our DFT code, r²SCAN single point, 49 runs (20 atoms, 64 k-points): 7 to 28 s each on 16 vCPUs, summing to 9.4 min.", "Our DFT code, r²SCAN DFPT permittivity and Born charges with their ground state (5 atoms, 128 k-points, further k-points of its own for the field's response): 10 s on 4 vCPUs (AMD EPYC).", "phonopy, phonon spectrum and thermal properties from given force constants (5 atoms): 2 s on 4 vCPUs (AMD EPYC).", "phonopy, phonon density of states from given force constants (5 atoms): 2 s on 4 vCPUs (Intel Xeon).", "phonopy, phonon dispersion from given force constants (5 atoms): 1 s on 4 vCPUs (Intel Xeon).", "Together these used 3.2 vCPU-hours."]}}